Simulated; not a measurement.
{"formula": "Sc2GeSe", "space_group": "Pmmn", "property": "band gap", "method": {"name": "HSE06, without phonons or spin–orbit coupling", "program": "dft", "known_error": "In our tests HSE06 closed several narrow gaps, of up to 0.3 eV, and an optical one of 0.75 eV. A zero can also be false where the real crystal has a lower symmetry."}, "notes": ["The calculation keeps the crystal's symmetry, so it could miss a gap that needs orbitals or charges to order, or atoms to pair."], "caution": "The crystal's structure or ground state is in some doubt; see the notes after the results.", "structure": {"origin_choice": 2, "cell": {"a": 3.866, "b": 5.493, "c": 7.861}, "sites": [["Sc", "2a", 0.25, 0.25, 0.1189], ["Sc", "2a", 0.25, 0.25, 0.6398], ["Ge", "2b", 0.25, 0.75, 0.1255], ["Se", "2b", 0.25, 0.75, 0.619]], "relaxed_in": "r²SCAN", "starting_structure": "a calculated one from the Alexandria database"}, "values": {"band_gap_eV": 0.0}, "ground_state": {"method": "r²SCAN", "program": "dft", "energy_above_hull_meV_per_atom": 8, "band_gap_eV": 0.0, "magnetic_order": "none"}, "notes_on_the_results": {"notes": ["The remaining notes are on the crystal's structure and ground state.", "Another structure of this formula, one from Alexandria in space group R-3m, lies 7 meV per atom below the crystal."]}, "run_times": {"this_property": ["HSE06 single point with band energies (8 atoms, 108 k-points, bands at 7 k-points): 2.1 min on 16 vCPUs (AMD EPYC)."]}}